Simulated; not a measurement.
{"property": "capture of carriers at a defect's level", "host": "4H-SiC", "formula": "SiC", "space_group": "P6_3mc", "defect": "F on a site of C next to Mg on a site of Si", "symbol": "F_C–Mg_Si", "level": "(0/-1)", "lies_on": "the hexagonal site of Si and the quasi-cubic site of C", "series": ["Capture at the levels of F_C–Mg_Si in 4H-SiC", "Capture at the (0/-1) level of F_C in 4H-SiC, alone and with a neighbouring defect", "Capture at the (0/-1) level of Mg_Si in 4H-SiC, alone and with a neighbouring defect"], "method": "Every value is calculated by DFT, and not measured, in our plane-wave PAW DFT code. Each is under its method's name: the screened hybrid HSE06; DD-r²SCAN, which is r²SCAN with a share of 1/ε∞ = 0.151 of unscreened exact exchange; the middle-range hybrid HISS; or plain r²SCAN, whose gap is too narrow. The cell has 160 sites, on r²SCAN's lattice, with a shifted 2×2×2 k-mesh and smooth cutoffs centred on 510 eV (HSE06 and HISS) and 570 eV (DD-r²SCAN and r²SCAN). Each charge's start came from a search of many sites, shapes and spins in r²SCAN and HSE06, on an earlier build. HSE06 relaxed those starts. To find two states that a downhill path joins, one charge's structure is then given the other charge and relaxed. Each method relaxed both states at those spins, and followed each along the line through the minima, with closed shells kept unpolarised. Lower electronic states were searched for at both minima's structures, and not at the other points. The points take a looser SCF tolerance than the default, which moved a test's energy by under 0.2 meV. Where the carrier leaves its orbital on the defect, the difference of the two curves is extended as a straight line. Levels have Kumagai and Oba's correction (Phys. Rev. B 89, 195205), and count from that method's own band edges. The ions beyond the cell are added, as a second vibration that a point charge displaces, to the relaxation energies, Huang–Rhys factors, light, barriers and cross-sections. Cross-sections follow Alkauskas, Yan and Van de Walle (Phys. Rev. B 90, 075202), on each method's anharmonic curves. All take HSE06's electron–phonon coupling with the bands within 26 meV of the edge, uncorrected for the cell's charge, and a point charge's Sommerfeld factor at HSE06's harmonic mean mass. That analysis is by our own code. There is no spin–orbit coupling, dispersion term, vibrational entropy or narrowing of the gap by vibrations.", "lab_check": {"result": "This kind missed most of the marks that were set before it was compared with measurements. Only its levels passed. The figures are HSE06's, mostly for Si, Ge and GaN, and no gate oxide or silicon nitride was checked.", "levels": "Passed in HSE06 and DD-r²SCAN, and missed in the other two. 55 of 57 were found, and missed by 0.13 eV on average (10% of the gap), and by up to 0.67. DD-r²SCAN's missed by 0.13, HISS's by 0.18 and r²SCAN's by 0.28. Differences within a host missed by 0.14 eV, which is 90% of their mean size, though those over 0.2 eV had the right sign in 93% of pairs. The only three in oxides (Ga₂O₃ and ZnO) were all about 0.4 eV too shallow (34 to 71% of their depth). HSE06's gaps of GaN and AlN are 8% too narrow, and the other hybrids' 5 to 16% too wide. Oxides' gaps may be further off.", "relaxation_energies": "Missed. 20 were too large by 0.17 eV on average (53% of the measured mean), as an offset and not a factor, and the other hybrids' were larger still. In GaN about 0.07 eV of that comes from how the measured ones are defined. Changes within a host were good to 28%, and those over 0.1 eV had the right sign in 96% of pairs. Ten phonon energies were 37% too low, largely as they leave out the ions beyond the cell.", "light": "Missed. All 16 energies were too low, by 0.45 eV on average (17%; DD-r²SCAN's missed by 12% and HISS's by 11%) and by up to 1.3 in ZnO, though changes over 0.2 eV within a host all had the right sign. Ten widths in GaN were within 11% on average, but their order was unreliable.", "cross_sections": "Missed badly. 30 of 44 got a value. The 16 that release under three times their relaxation energy were off by a median factor of 10, and by up to 10⁵. The other 14 were off by a median factor of about 6,000, and by up to 10¹⁰ or more, nearly all too low, as were all 7 at attractive centres.", "barriers": "Missed. The cross-sections' own had a value for only 11, which missed by 0.02 eV on average, or as much as their size. Of the 16 classical barriers on the curves, 8 were under 0.1 eV, and the rest were 0.12 to 2.3 eV. So a high barrier or a small cross-section here doesn't show that the real capture is slow."}, "known_error": "A random sample, of 69 levels of 25 defects, was repeated in HSE06 in a cell about twice as large, at one k-point. In gaps over 2 eV the levels moved by 0.3% of the gap on average, the relaxation energies by 1.5% of their mean and the barriers by 5% of theirs. In narrower gaps those were 1.3%, 7% and 27%, the last mostly in a few cases. Cross-sections typically moved under twofold, but at worst by over 10⁵ (in Ge). By the later, fuller set of those repeats, about one in nine distances between the minima, and one in seven Huang–Rhys factors, moved by 10% or more. Searching 26 crossings in all coordinates changed their barriers by about 20% of their mean, and lowered 5 by over 0.1 eV. In a small cell, VASP's HSE06 repeated 172 sums of the two relaxation energies to 0.3% of their mean in the wider gaps, and to 0.5% in the narrower. In one more it ended in another electronic state, and was 55% higher. A barrier that rests on an extended curve is rough. Searching 61 defects again, with three times the random moves, found a lower state at 7 of their 183 stable charges (4%).", "definitions": "Q is the mass-weighted distance along the straight line from the higher charge's minimum (x = 0) to the lower's (x = 1). A charge's relaxation energy is its energy at the other's structure above its own minimum. Its phonon energy is from the cell's curvature along Q about that minimum, and its Huang–Rhys factor counts the phonons in its relaxation. A barrier on the curves is the least classical energy at which the two states meet, with the carrier at its band's edge. Tunnelling or a crossing off the line can make a real activation energy far lower, and a repulsive centre's field adds to it. Marcus's is (released − λ)²/4λ, for the mean relaxation energy λ, where the two are within twofold. A capture is inverted if it releases more than the final charge's relaxation energy. Light's energies are vertical ones, between the level and that band's edge. They're given where they lie in the gap and both charges keep the carrier on the defect, and don't show that it glows. A width is at half height, for a Gaussian. It takes one vibration along the line for all those in the cell, and so is narrower than they would give wherever soft and stiff ones both take part. A cross-section is for direct capture by many phonons alone, into one final structure, and is the coefficient over √(3kT/m), with the density-of-states mass. It leaves out capture through excited or hydrogen-like states, other vibrations, Auger capture and light, so a real one can be far larger. The carrier is taken to be in its band, though many oxides trap holes by themselves. A host's atom between the sites, with an empty site beside it, has sometimes just swung aside by about 1 Å, with its bonds whole. A small v is a vacancy.", "notes_with_values_in_HSE06_unless_they_name_another_method": ["Some of these results are doubtful; see the notes after them."], "band_gap_eV": {"HSE06": 3.14, "DD-r²SCAN": 3.5, "HISS": 3.68, "r²SCAN": 2.61}, "level_above_valence_band_eV": {"HSE06": 1.8, "DD-r²SCAN": 1.97, "HISS": 2.2, "r²SCAN": 1.43}, "distance_between_the_minima_u½Å": {"HSE06": 4.71, "DD-r²SCAN": 4.83, "HISS": 4.9, "r²SCAN": 4.58}, "longest_move_of_an_atom_Å": {"HSE06": 0.78, "DD-r²SCAN": 0.82, "HISS": 0.83, "r²SCAN": 0.76}, "part_of_each_relaxation_energy_from_ions_beyond_the_cell_eV": 0.09, "states": [{"charge": 0, "net_spin_μB": 1, "structure_in_HSE06": "One F lies 0.54 Å from a 4-fold site of C, with 2 Si at 1.87 to 1.94 Å and 1 Mg at 2.08 Å. One Mg lies on a 4-fold site of Si, with 3 C at 2.05 to 2.07 Å and 1 F at 2.08 Å. Those two atoms are 2.08 Å apart.", "relaxation_energy_eV": {"HSE06": 1.13, "DD-r²SCAN": 1.15, "HISS": 1.34, "r²SCAN": 0.98}, "phonon_energy_meV": {"HSE06": 28, "DD-r²SCAN": 31, "HISS": 32, "r²SCAN": 27}, "Huang_Rhys_factor": {"HSE06": 38.0, "DD-r²SCAN": 35.0, "HISS": 40.0, "r²SCAN": 34.0}}, {"charge": -1, "net_spin_μB": 0, "structure_in_HSE06": "One F lies 0.83 Å from a 4-fold site of C, with 1 Si at 1.64 Å and 1 Mg at 1.92 Å. One Mg lies on a 4-fold site of Si, with 1 F at 1.92 Å and 3 C at 2.06 Å. Those two atoms are 1.92 Å apart.", "relaxation_energy_eV": {"HSE06": 0.97, "DD-r²SCAN": 1.05, "HISS": 1.08, "r²SCAN": 0.94}, "phonon_energy_meV": {"HSE06": 33, "DD-r²SCAN": 34, "HISS": 35, "r²SCAN": 32}, "Huang_Rhys_factor": {"HSE06": 28.0, "DD-r²SCAN": 29.0, "HISS": 29.0, "r²SCAN": 27.0}}], "electron_capture": {"reaction": "F_C–Mg_Si(0) + e⁻ → F_C–Mg_Si(-1)", "centre": "neutral", "energy_released_eV": {"HSE06": 1.34, "DD-r²SCAN": 1.53, "HISS": 1.48, "r²SCAN": 1.18}, "barrier_on_the_curves_eV": {"HSE06": "not found, as the level stops moving", "DD-r²SCAN": "not found, as the level stops moving", "HISS": "not found, as the level stops moving"}, "Marcus's_barrier_eV": {"HSE06": 0.02, "DD-r²SCAN": 0.04, "HISS": 0.02, "r²SCAN": 0.01}, "emitted_light_eV": {"HSE06": 0.36, "DD-r²SCAN": 0.48, "HISS": 0.4, "r²SCAN": 0.23}, "absorbed_light_that_frees_the_carrier_eV": {"HSE06": 2.47, "DD-r²SCAN": 2.69, "HISS": 2.81, "r²SCAN": 2.16}, "direct_multiphonon_cross_section_at_300_K_cm²": {"r²SCAN": 1.6e-14}, "in_HSE06": {"coupling_eV_per_u½Å": 0.062, "coupling_taken_at": "F_C–Mg_Si(-1)", "Sommerfeld_factor_at_300_K": 1.0}}, "hole_capture": {"reaction": "F_C–Mg_Si(-1) + h⁺ → F_C–Mg_Si(0)", "centre": "attractive", "energy_released_eV": {"HSE06": 1.8, "DD-r²SCAN": 1.97, "HISS": 2.2, "r²SCAN": 1.43}, "barrier_rests_on_an_extended_curve_in": "HSE06, DD-r²SCAN, HISS and r²SCAN", "barrier_on_the_curves_eV": {"r²SCAN": 0.07}, "Marcus's_barrier_eV": {"HSE06": 0.13, "DD-r²SCAN": 0.17, "HISS": 0.21, "r²SCAN": 0.06}, "emitted_light_eV": {"HSE06": 0.67, "DD-r²SCAN": 0.82, "HISS": 0.87, "r²SCAN": 0.45}, "its_width_at_0_K_eV": {"HSE06": 0.4, "DD-r²SCAN": 0.4, "HISS": 0.44}, "absorbed_light_that_frees_the_carrier_eV": {"HSE06": 2.78, "DD-r²SCAN": 3.02, "HISS": 3.28, "r²SCAN": 2.37}, "doubts_on_the_cross_section": "An attractive centre often captures much faster through its hydrogen-like states.", "direct_multiphonon_cross_section_at_300_K_cm²": {"HSE06": 1.1e-15, "DD-r²SCAN": 2.1e-16, "HISS": 2.2e-16, "r²SCAN": 1.6e-14}, "its_range_among_the_hybrids_in_decades": 0.7, "in_HSE06": {"coupling_eV_per_u½Å": 0.0099, "coupling_taken_at": "F_C–Mg_Si(0)", "Sommerfeld_factor_at_300_K": 13.0, "coefficient_at_300_K_cm³_per_s": 1e-08, "cross_section_cm²": {"150 K": 1e-15, "450 K": 1.6e-15}, "its_activation_energy_near_300_K_eV": 0.02}}, "agreement_between_methods": {"the_level_lies": {"in the gap's upper half": "HSE06, DD-r²SCAN, HISS and r²SCAN"}, "the_electron's_capture_is": {"inverted": "HSE06, DD-r²SCAN, HISS and r²SCAN"}, "the_hole's_capture_is": {"inverted": "HSE06, DD-r²SCAN, HISS and r²SCAN"}, "range_of_λ_among_the_hybrids_as_percent_of_its_mean": 14}, "atoms_in_HSE06": {"orbital_that_takes_the_carrier": "By Löwdin's projections at x = 0.43 and one k-point, which can make like atoms differ, it has 38% on Si3 (mostly p) and 19% on Si1 (mostly p), and 8% on the half of the atoms that is furthest from the defect.", "bonds_and_near_distances_that_change_most_Å_from_0_to_-1": ["Si1–F1 1.866 → 2.488", "Si2–F1 1.941 → 1.636", "F1–Mg1 2.081 → 1.920", "Si1–C4 1.828 → 1.970", "Si3–C6 1.855 → 1.967", "Si4–C5 1.929 → 1.860"], "columns": "atom | place at x = 0, in Å from the defect's middle | move to x = 1, in Å | moments at x = 0 and 1, in μB | Bader charges likewise", "nearest_atoms": ["F1 | 0.66 -0.65 -0.46 | -0.21 0.64 -0.40 | 0.07 0.00 | -1.00 -0.98", "Mg1 | -0.66 0.65 0.46 | -0.06 0.01 0.03 | 0.04 0.00 | 1.64 1.65", "Si1 | 0.84 -2.24 0.50 | 0.17 0.28 0.09 | 0.03 0.00 | 2.89 2.13", "Si2 | 0.83 -0.27 -2.36 | -0.05 0.07 -0.09 | 0.03 0.00 | 2.89 2.99", "C1 | -0.66 2.58 -0.24 | -0.03 0.00 -0.01 | 0.01 0.00 | -2.89 -2.89", "C2 | -0.66 0.64 2.52 | 0.01 -0.02 0.03 | 0.01 0.00 | -2.89 -2.89", "C3 | -2.34 -0.34 -0.24 | -0.04 0.01 -0.01 | 0.00 0.00 | -2.88 -2.89", "Si3 | 2.58 0.79 0.56 | -0.15 -0.30 0.03 | 0.39 0.00 | 2.26 2.11", "C4 | -0.71 -2.95 -0.18 | 0.10 0.14 0.02 | 0.00 0.00 | -2.87 -2.78", "C5 | 0.85 1.53 -2.67 | -0.01 0.06 -0.13 | 0.01 0.00 | -2.86 -2.88", "C6 | 2.41 2.48 -0.17 | -0.06 -0.17 0.01 | 0.04 0.00 | -2.88 -2.79", "Si4 | 0.85 1.55 -4.60 | 0.00 0.03 -0.06 | 0.00 0.00 | 2.84 2.87"]}, "curves_in_HSE06": {"columns": "x | Q in u½Å | the cell's energy in eV above its own minimum, of F_C–Mg_Si(0) | of F_C–Mg_Si(-1). Brackets mark a point that the curve leaves out, as one charge's electrons are changing their state there or before it, and a dash one that wasn't obtained.", "points": ["-0.76 | -3.59 | 2.653 | 3.400", "-0.60 | -2.85 | 1.446 | 2.264", "-0.43 | -2.05 | 0.635 | 1.519", "-0.30 | -1.42 | 0.267 | 1.185", "0.00 | 0.00 | 0.000 | 0.884", "0.14 | 0.67 | 0.035 | 0.814", "0.29 | 1.34 | 0.113 | 0.716", "0.43 | 2.02 | 0.208 | 0.567", "0.57 | 2.69 | 0.324 | 0.380", "0.71 | 3.36 | 0.487 | 0.194", "0.86 | 4.03 | 0.725 | 0.054", "1.00 | 4.71 | 1.045 | 0.000", "1.24 | 5.82 | (1.456) | 0.177", "1.43 | 6.72 | – | 0.621", "1.63 | 7.66 | – | 1.420", "1.83 | 8.61 | – | 2.629"]}, "host_crystal": {"primitive_cell_Å": ["3.0779 0.0000 0.0000", "-1.5390 2.6655 0.0000", "0.0000 0.0000 10.0772"], "supercell_matrix": [[0, 4, 0], [2, -1, -1], [-5, -2, 0]], "nearest_image_Å": 12.3, "means_over_directions_in_r²SCAN": {"optical_permittivity": 6.64, "static_permittivity": 10.0, "mean_longitudinal_optical_phonon_meV": 121}, "masses_of_one_band_and_valley_in_HSE06": {"electron": {"density_of_states": 0.35, "harmonic_mean": 0.34}, "hole": {"density_of_states": 1.6, "harmonic_mean": 0.68}}}, "notes_on_the_results": {"notes_with_values_in_HSE06_unless_they_name_another_method": ["F_C–Mg_Si(0) is never the lowest charge (a negative U), by at least 0.09 eV: +1 and -1 are equal at 1.91 eV from the valence band's edge, though their lowest states and its own aren't all on one kind of site.", "In HSE06, DD-r²SCAN and HISS the level stops moving along the line before it reaches the conduction band. An excited state, which an extended curve may follow, or other motions could still take it there, so this doesn't show that electrons are captured slowly.", "In HSE06, DD-r²SCAN, HISS and r²SCAN an atom moves by over 0.6 Å, so one straight vibration describes the change only roughly.", "In r²SCAN the carrier changes its orbital on the defect between the minima. The curves keep to one orbital, so barriers beyond that change are less sure."]}, "run_times": ["HSE06 relaxation and search for lower electronic states in our DFT code, 3 runs (160 atoms): 24 to 43 s each on one H100.", "HSE06 in our DFT code: both charges' relaxations, the points of both curves, and the searches for lower electronic states (160 atoms): 256 s on one H100.", "HSE06 relaxation of the perfect supercell, and band edges in the primitive cell, in our DFT code (160 atoms): 17 s on one H200.", "HSE06 electron–phonon couplings with the band edges in our DFT code (160 atoms): 173 s on one H100.", "DD-r²SCAN in our DFT code: both charges' relaxations, the points of both curves, and the searches for lower electronic states (160 atoms): 327 s on one H100.", "DD-r²SCAN relaxation of the perfect supercell, and band edges in the primitive cell, in our DFT code (160 atoms): 17 s on one H200.", "HISS in our DFT code: both charges' relaxations, the points of both curves, and the searches for lower electronic states (160 atoms): 297 s on one H100.", "HISS relaxation of the perfect supercell, and band edges in the primitive cell, in our DFT code (160 atoms): 24 s on one H200.", "r²SCAN in our DFT code: both charges' relaxations, the points of both curves, and the searches for lower electronic states (160 atoms): 1,707 s on 32 vCPUs (Intel Xeon 6975P-C).", "r²SCAN relaxation of the perfect supercell, and band edges in the primitive cell, in our DFT code (160 atoms): 28 s on 32 vCPUs (AMD EPYC)."]}